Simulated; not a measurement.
{"formula": "DyFe2PaO8", "space_group": "I-4m2", "property": "magnetic ground state among collinear orders", "method": {"name": "r²SCAN+U (U = 2.5 eV on Fe)", "program": "our DFT code", "known_error": "On oxides and halides with a U in our tests, it told rightly whether a magnet has a net moment or is an antiferromagnet in 158 of 184, missed measured ordered moments by 0.3 μB on average, and gave an order to 10 of 11 that really have none."}, "notes": ["The moments are spins alone, and a site's is that within a sphere whose radius is about 0.4 of its atom's shortest bond.", "A label such as Fe1 counts that element's sites, in the structure's order.", "The values with spin–orbit coupling rest on a further run, with no atom moved and the spins started along c. All the others leave it out. That run, and the one without it on the same k-points, are VASP's in r²SCAN+U, since our DFT code can't add it with our PAW files that hold 4f electrons in the core. VASP's hold them there too.", "Few compounds of Pa have been made, so a missing competing phase is likelier than usual.", "Dy is calculated as trivalent, with its 4f electrons held in the core, so their moment and levels are left out. Its PAW file is pslibrary's, regenerated with an added f projector that was set by agreement with VASP.", "The ground state's band edges weren't searched for again with spin–orbit coupling, so its gap with that may be too wide. VASP's runs for spin–orbit coupling didn't start from the ground state's filling of the orbitals, and with a U they may have ended in others.", "In our tests on oxides, the gap in r²SCAN with a U missed measured ones by 0.5 eV on average, and was about as often too wide as too narrow.", "The ground state's values with spin–orbit coupling are our DFT code's without it, plus the changes that VASP finds in r²SCAN+U, since our DFT code can't add it with our PAW files that hold 4f electrons in the core."], "caution": "Some of these results are doubtful; see the notes after them.", "values": {"magnetic_order_without_4f_moments": "antiferromagnetic", "kind_of_order_is_decided_in_this_method": true, "net_moment_without_4f_moments_μB_per_formula_unit": 0.0, "site_moments_without_4f_moments_μB": {"Fe1": [3.76, -3.76], "Fe2": [2.35, -2.35], "Pa": [0.04, -0.04], "O1": [0.13, -0.13], "O2": [0.06, -0.06]}, "with_spin_orbit": {"sizes_of_spin_moments_without_4f_moments_μB": {"Fe": {"from": 2.36, "to": 3.8}}}, "without_it_on_the_same_k_points": {"sizes_of_spin_moments_without_4f_moments_μB": {"Fe": {"from": 2.37, "to": 3.8}}}, "list_of_orders": [{"order": "the ground state's order (spins opposed in 3/4 of the Fe1–Fe2 pairs at 3.86 Å and half of the Fe2–Fe2 pairs at 5.94 Å)", "energy_meV_per_magnetic_atom": -10.2}, {"order": "spins opposed in 1/4 of the Fe1–Fe2 pairs at 3.86 Å and half of the Fe2–Fe2 pairs at 5.94 Å", "energy_meV_per_magnetic_atom": -0.3}, {"order": "parallel spins", "energy_meV_per_magnetic_atom": 0}, {"order": "spins opposed in all of the Fe1–Fe2 pairs at 3.86 Å and none of the Fe2–Fe2 pairs at 5.94 Å", "energy_meV_per_magnetic_atom": 13.8}]}, "structure": {"cell": {"a": 6.998, "c": 6.55}, "sites": [["Dy", "2a", 0, 0, 0], ["Fe", "2b", 0, 0, 0.5], ["Fe", "2c", 0, 0.5, 0.25], ["Pa", "2d", 0, 0.5, 0.75], ["O", "8i", 0.1933, 0, 0.3013], ["O", "8i", 0.3247, 0, 0.9307]], "relaxed_in": "r²SCAN+U (U = 2.5 eV on Fe)", "starting_structure": "a calculated one from the Alexandria database"}, "ground_state": {"method": "r²SCAN+U", "program": "our DFT code", "energy_above_hull_meV_per_atom": 195}, "notes_on_the_results": {"notes": ["By their coarse meshes of k-points, the list's energies can be several meV off.", "Spins are opposed in 3/4 of the Fe1–Fe2 pairs at 3.86 Å. The spins form (101) layers 1.2 to 3.6 Å apart, two up and two down.", "This is the lowest state found from 13 collinear starts. The list's distances and energies, per Fe, are from rougher runs with fewer k-points, on the structure relaxed from parallel spins. With the two compared states relaxed and with the full k-points, this state lies 10.8 meV per Fe below parallel spins. The list leaves out further states, from +5.3 up.", "In its magnetic order, a distortion shifts atoms by up to 0.01 Å, which is averaged out in the structure that is given.", "The electrons with a U may settle in several states, and this is the lowest that a search found in this cell."]}}